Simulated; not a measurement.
{"material": "amorphous Ni₇₁P₂₃Si₆", "nominal_atomic_percent": {"Ni": 71.0, "P": 23.0, "Si": 6.0}, "how_its_cells_were_made": "The learned potential PET-MAD-S 1.6 cooled 6 melts of about 100 atoms (starting temperature 1500 to 1800 K) at 17 to 20 K/ps, with its pressure corrected to DFT's, to 45% of their starting temperature, and then to 300 K in a few ps. VASP, in r²SCAN at one k-point, with collinear spin from a ferromagnetic start, then relaxed each glass's atoms and volume at 0 K. So fast a quench leaves more disorder than a real glass has, and the composition may really crystallise or unmix.", "cell": "Number 4 of 6. One cell's values scatter about the glass's.", "atoms_in_the_cell": {"Ni": 73, "P": 24, "Si": 6}, "structure": {"method": "A learned potential's quench, relaxed in r²SCAN by VASP.", "cubic_cell_side_angstrom": 10.449, "positions_angstrom": {"Ni": [[9.27, 4.55, 9.72], [10.41, 7.32, 1.81], [8.42, 0.6, 1.36], [0.16, 2.73, 8.39], [8.55, 6.39, 5.54], [9.74, 6.78, 7.58], [4.92, 5.47, 7.02], [3.06, 10.28, 1.07], [5.64, 5.79, 9.29], [3.06, 8.62, 5.51], [7.93, 8.33, 8.88], [1.63, 6.74, 6.53], [6.52, 1.53, 10.04], [8.19, 8.57, 2.48], [0.82, 4.17, 2.55], [8.44, 1.95, 3.94], [4.75, 3.68, 0.99], [8.35, 0.25, 7.73], [3.95, 3.09, 6.99], [1.01, 9.16, 10.34], [7.54, 5.28, 7.77], [1.81, 6.82, 0.12], [9.01, 4.91, 3.58], [5.41, 8.16, 8.83], [9.92, 0.64, 9.82], [0.03, 9.73, 2.23], [3.26, 6.73, 8.53], [6.3, 8.91, 4.31], [6.72, 9.23, 0.43], [5.96, 1.36, 7.6], [1.27, 8.17, 3.75], [5.81, 6.11, 1.22], [4.06, 2.12, 9.36], [6.36, 3.49, 6.42], [3.51, 1.2, 5.57], [3.93, 8.28, 3.11], [5.4, 10.18, 2.26], [8.79, 3.76, 5.8], [2.21, 0.03, 3.54], [0.27, 2.8, 0.5], [0.66, 5.87, 4.47], [1.87, 0.8, 9.12], [2.75, 9.08, 8.0], [8.42, 5.82, 1.32], [10.22, 8.3, 5.55], [1.08, 5.12, 8.67], [0.86, 4.05, 6.27], [4.88, 6.84, 4.93], [3.09, 4.76, 5.1], [2.84, 6.15, 2.36], [4.26, 8.08, 0.66], [4.99, 9.79, 6.65], [6.06, 1.18, 4.78], [4.5, 10.26, 9.58], [7.05, 4.01, 10.41], [1.48, 10.31, 6.19], [6.59, 7.44, 6.69], [4.08, 1.7, 3.09], [2.07, 2.65, 4.27], [8.44, 10.16, 5.13], [2.24, 4.52, 0.63], [9.81, 7.06, 9.96], [7.01, 6.42, 3.46], [10.2, 9.12, 8.14], [4.81, 4.84, 3.28], [6.85, 3.75, 4.12], [10.21, 1.6, 5.68], [8.67, 3.23, 1.85], [6.46, 2.04, 2.17], [0.2, 1.6, 2.92], [8.04, 2.82, 8.24], [2.65, 2.2, 1.13], [3.61, 4.42, 9.08]], "P": [[4.41, 7.72, 6.97], [2.01, 3.01, 9.51], [8.43, 8.55, 6.69], [6.51, 10.04, 8.8], [10.39, 3.4, 4.33], [8.6, 2.32, 10.33], [3.89, 5.97, 0.19], [6.58, 5.49, 5.49], [0.19, 10.25, 4.42], [1.17, 7.58, 8.59], [9.43, 7.13, 3.71], [7.66, 6.32, 9.76], [1.03, 0.73, 1.01], [9.63, 4.6, 7.57], [3.57, 0.77, 7.66], [0.16, 5.33, 0.82], [0.16, 0.72, 7.66], [4.73, 1.33, 0.91], [2.71, 4.9, 7.18], [7.38, 0.17, 3.22], [6.76, 4.38, 2.12], [2.73, 6.77, 4.45], [5.98, 8.0, 2.24], [3.02, 3.8, 2.65]], "Si": [[4.69, 3.08, 4.83], [2.1, 8.39, 1.72], [9.1, 9.06, 0.35], [7.79, 1.73, 6.14], [4.36, 10.09, 4.34], [5.73, 3.55, 8.59]]}}, "density": {"method": "The volume that VASP's r²SCAN gave after the learned potential's quench.", "known_error": "Against 31 measured amorphous metals it was 3% high on average, and its root-mean-square error in a change was 9%.", "g_per_cm3": 7.56}}